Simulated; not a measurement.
{"formula": "W0.95Pt0.05Se2", "space_group": "P6_3/mmc", "property": "random alloy", "of": {"alloy": "W1-xPtxSe2", "x": 0.05}, "method": {"name": "r²SCAN+rVV10 on a special quasirandom cell of 60 atoms, at 0 K and without the entropy of mixing; the gap is HSE06's without spin–orbit coupling, from that cell's highest filled level to its lowest empty one", "program": "The DFT code, and icet 4.0 for the arrangement", "known_error": "In our tests on nine compounds of Pd, Pt or Ir without moments, none an oxide, fluoride or chloride, HSE06 missed the measured gap by 0.3 eV on average, either way."}, "notes": ["Those differ slightly, which adds to the error of any difference between the runs, and can by itself fail a check.", "The gap is that of one small arrangement, whose outermost levels may lie on a few atoms, so it can differ in a larger cell.", "In our tests two codes' mixing energies differed by up to 1.3 meV per atom, which here would be 0.08 eV in the interaction parameter.", "Spin–orbit coupling is left out, which may narrow the gap.", "The cell holds a single Pt atom, so it shows an isolated impurity and no clusters.", "The distances are means over each shared site's 6 nearest atoms.", "The formation energy is relative to bcc W, fcc Pt and trigonal Se.", "Our list of phases has no other structure of this formula, so none was compared."], "caution": "Some of these results are doubtful; see the notes after them.", "structure": {"cell": {"a": 3.319, "c": 13.128}, "sites": [[{"W": 0.95, "Pt": 0.05}, "2c", "1/3", "2/3", 0.25], ["Se", "4f", "1/3", "2/3", 0.6235]], "relaxed_in": "r²SCAN+rVV10", "starting_structure": "one between the relaxed WSe2 and PtSe2, both begun in the structure of WSe2, which is a measured one from the Crystallography Open Database"}, "values": {"band_gap_eV": 0.63, "mixing_energy_meV_per_atom": 25.9, "interaction_parameter_eV_per_shared_site": 1.634, "formation_energy_eV_per_atom": -0.557, "net_spin_moment_μB_per_atom": 0.0, "density_g_per_cm3": 9.08, "volume_Å3_per_atom": 20.87, "volume_above_vegards_law_percent": 0.8, "mean_nearest_neighbour_distances_Å": {"W–Se": 2.53, "Pt–Se": 2.66}}, "ground_state": {"method": "r²SCAN+rVV10", "program": "dft", "energy_above_hull_meV_per_atom": 49}, "notes_on_the_results": {"notes": ["PtSe2 keeps this space group, but differs much from WSe2 in its atoms' places or its cell's shape, and the mixing energy and Vegard's law are taken from that form.", "By a learned potential, WSe2 would distort in this structure and gain 1 meV per atom. Its energy and volume leave that out, while the alloy's cell was free to distort, so the mixing energy may be too low, and the departure from Vegard's law may be the distortion's.", "By a learned potential, PtSe2 would distort in this structure and gain 206 meV per atom. Its energy and volume leave that out, while the alloy's cell was free to distort, so the mixing energy may be too low, and the departure from Vegard's law may be the distortion's.", "Among measured and predicted phases the hull is of WSe2 (P6_3/mmc) and PtSe2 (P-3m1), and lies 23 meV per atom below those end members.", "Neither end member was found to have moments, and the cell was started with parallel spins on Pt. Another cell, which was started without spin, gave a mixing energy of 26.4 meV per atom, at x = 0.05. No other start was tried, so a lower state may exist.", "The structure is the supercell's average, in WSe2's symmetry, and the atoms lie up to 0.69 Å from its sites. A learned potential took the relaxation's first steps, and DFT finished it."]}, "run_times": {"this_property": ["r²SCAN+rVV10 single point, 9 runs (6 atoms): from 5 s (72 k-points) to 16 s (400 k-points, spin-polarised, light settings) on 4 vCPUs, summing to 88 s.", "r²SCAN+rVV10 single point, 7 runs: from 8 s (12 atoms, 200 k-points, spin-polarised, light settings) to 7.7 min (60 atoms, 90 k-points, spin-polarised) on 16 vCPUs (AMD EPYC), summing to 11 min.", "r²SCAN+rVV10 relaxation, 5 runs (6 atoms): from 3 s (98 k-points, 2 steps) to 14 s (363 k-points, 4 steps) on 4 vCPUs, summing to 44 s.", "r²SCAN+rVV10 relaxation, 4 runs: from 7 s (6 atoms, 484 k-points, 8 steps) to 11 min (60 atoms, 32 k-points, spin-polarised, 7 steps) on 16 vCPUs (AMD EPYC), summing to 17 min.", "r²SCAN+rVV10 single point with band energies, 3 runs (6 atoms): from 7 s (98 k-points, bands at 70 k-points) to 16 s (484 k-points, bands at 148 k-points) on 4 vCPUs, summing to 34 s.", "r²SCAN+rVV10 single point with band energies, 3 runs (60 atoms, 90 k-points, spin-polarised): from 8.4 min (bands at 15 k-points) to 18 min (bands at 30 k-points) on 16 vCPUs, summing to 44 min.", "r²SCAN+rVV10+SOC single point with band energies (6 atoms, 72 k-points, bands at 9 k-points): 26 s on 4 vCPUs (Intel Xeon).", "The learned potential PET-MAD, first guess at the structure, which DFT may not use (6 atoms): 10 s on 4 vCPUs (AMD EPYC).", "The learned potential PET-OMat, relaxations of the shaken end members, with the choice of their supercell (60 atoms): 2.1 min on 4 vCPUs (AMD EPYC).", "icet and the learned potential PET-OMat, search for a special quasirandom structure, and its relaxation to start DFT from (60 atoms): 1.7 min on 4 vCPUs (AMD EPYC).", "HSE06 single point with band energies (60 atoms, 4 k-points, bands at 1 k-point, spin-polarised): 8.1 min on 32 vCPUs (Intel Xeon).", "PBEsol+U single point, 2 runs (60 atoms, 4 k-points, spin-polarised): 30 to 34 s each on 16 vCPUs (AMD EPYC).", "PBEsol+U search for the lowest filling of the orbitals (60 atoms, 4 k-points, spin-polarised, light settings): 12 min on 16 vCPUs (AMD EPYC).", "HSE06 single point with band energies, with its SCF unconverged (60 atoms, 4 k-points, bands at 1 k-point, spin-polarised): 22 min on 32 vCPUs (Intel Xeon).", "HSE06 single point with band energies (60 atoms, 4 k-points, bands at 1 k-point, spin-polarised): 33 min on 32 vCPUs (AMD EPYC).", "Together these used 57 vCPU-hours.", "Of these, the runs added for a random alloy's supercell (methods run: r²SCAN+rVV10, a learned potential, HSE06, PBEsol+U) used 57 vCPU-hours.", "A calculation may also rest on runs that weren't added for it.", "Its runs, timed or not, include those on its pure end members."]}}